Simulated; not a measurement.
{"formula": "CaAg7Ga5", "space_group": "Imm2", "property": "electric field gradients and quadrupole couplings", "method": {"name": "r²SCAN", "program": "dft", "known_error": "In our tests on 74 crystals, 83 quadrupole couplings of various elements lay typically 10% from the measured ones, and within 25% four times in five, though small ones can be far off."}, "notes": ["The gradients are for atoms at rest. Vzz is the tensor's principal value of largest size. A coupling is the size of eQVzz/h, for the isotope's tabulated quadrupole moment Q (Stone, IAEA, INDC(NDS)-0833, 2021). A site's number counts its element's sites in the structure's order."], "caution": "Some of these results are doubtful; see the notes after them.", "values": {"sites": {"Ca": {"Vzz_1e21_V_per_m2": null}, "Ag1": {"Vzz_1e21_V_per_m2": 2.0, "asymmetry": 0.68}, "Ag2": {"Vzz_1e21_V_per_m2": 2.29, "asymmetry": 0.19}, "Ag3": {"Vzz_1e21_V_per_m2": -2.06, "asymmetry": 0.27}, "Ag4": {"Vzz_1e21_V_per_m2": -2.6, "asymmetry": 0.82}, "Ag5": {"Vzz_1e21_V_per_m2": 1.69, "asymmetry": 0.9}, "Ga1": {"Vzz_1e21_V_per_m2": -1.16, "asymmetry": 0.43, "Vzz_axis": "along a", "isotope": "69Ga", "quadrupole_coupling_size_MHz": 4.8, "highest_NQR_line_MHz": 2.47}, "Ga2": {"Vzz_1e21_V_per_m2": -1.97, "asymmetry": 0.11, "Vzz_axis": "at 80° to its shortest bond (to Ga)", "isotope": "69Ga", "quadrupole_coupling_size_MHz": 8.14, "highest_NQR_line_MHz": 4.08}}}, "structure": {"cell": {"a": 5.326, "b": 9.381, "c": 9.261}, "sites": [["Ca", "2a", 0, 0, 0], ["Ag", "2a", 0, 0, 0.34], ["Ag", "2a", 0, 0, 0.6472], ["Ag", "2b", 0, 0.5, 0.2809], ["Ag", "4d", 0, 0.287, 0.5043], ["Ag", "4d", 0, 0.3484, -0.0002], ["Ga", "2b", 0, 0.5, 0.7197], ["Ga", "8e", 0.249, 0.2522, 0.2532]], "relaxed_in": "r²SCAN", "starting_structure": "a calculated one from the Alexandria database"}, "ground_state": {"method": "r²SCAN", "program": "dft", "energy_above_hull_meV_per_atom": 55, "magnetic_order": "none"}, "notes_on_the_results": {"notes": ["In 10²¹ V/m², Vzz comes out as +0.06 (asymmetry 0.96) at Ca. That isn't given as a value, since it changes much with the k-points.", "At Ga1, a coarser mesh of k-points changes the gradient by 19%.", "By Löwdin's projections, Ga1's p orbital along the axis of Vzz holds 0.83 electrons, and the two across it 0.81 each on average; Ga2's p orbital along the axis of Vzz holds 0.97 electrons, and the two across it 0.84 each on average. These counts move charge from anions to cations, so they compare only between sites with like neighbours, and to about 0.03 electron. In our tests an imbalance of under 0.2 electron followed the gradient poorly.", "At Ag1, Ag2, Ag3, Ag4 and Ag5, a coarser mesh of k-points may change the gradient by up to a quarter, or by 0.04 × 10²¹ V/m² where it is small.", "Where the asymmetry is near 1, Vzz's sign and axis say little."]}, "run_times": {"this_property": ["r²SCAN single point with electric field gradients, 2 runs (13 atoms): 26 s (384 k-points) and 50 s (864 k-points) on 16 vCPUs (Intel Xeon).", "r²SCAN single point (13 atoms, 384 k-points): 37 s on 16 vCPUs (Intel Xeon).", "Together these used 30 vCPU-minutes."]}}